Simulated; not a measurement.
{"formula": "LiRhF6", "space_group": "R-3", "property": "surface energy and band edges", "of": {"face": "(0 0 0 1)", "termination": "half a plane of Li, with 3 F at 1.16 Å beneath it as cut"}, "method": {"name": "r²SCAN on a slab, with HSE06 for the band edges that are marked so", "program": "dft", "known_error": "Magnets with a gap are untested, and on ten faces of other crystals ionisation energies were on average 0.8 eV too low in r²SCAN and 0.4 eV off in HSE06, and up to 1.7 and 1.1 too low."}, "notes": ["The slab was started in the crystal's magnetic order, and no other was tried at the face.", "The band edges are the crystal's own, and leave out the face's states in the gap.", "The moments are sizes, for each element's outermost atoms, however deep those lie. Each is within a sphere whose radius is about 0.4 of its atom's shortest bond, so a change in that bond at the face changes the value by that alone.", "The cut leaves half of one plane on each side, and a face that ends in a whole plane can have very different values.", "The cut breaks 14.1 Li–F (1.98 to 2.03 Å) bonds per nm², for the two new faces together.", "The slab's atoms weren't shaken in DFT, so any distortion that orders the orbitals at the face may have been missed. In our tests with a U on six faces whose ions have a choice of orbitals, shaking lowered two surface energies, by 12 and 23%.", "The slab is bare and stoichiometric. A learned potential (PET-OMat) chose its cut and starting positions, from which r²SCAN relaxed it, with its middle held. A reconstruction may have been missed.", "The remaining notes are on the crystal's structure and ground state.", "r²SCAN can choose the wrong magnetic order, or give one to a crystal that really has none."], "caution": "Some of these results are doubtful; see the notes after them.", "values": {"surface_energy_J_per_m2": 0.2, "ionisation_energy_eV": 9.06, "electron_affinity_eV": 8.75, "ionisation_energy_hse06_eV": 10.55, "electron_affinity_hse06_eV": 8.6, "gap_at_face_eV": 0.17, "filled_surface_states_above_valence_top_eV": 0.14, "tensile_surface_stress_averaged_over_directions_N_per_m": -0.4, "outer_atoms_move_out_from_slab_middle_A": {"Li": -2.12}, "moment_within_spheres_of_topmost_atoms_μB": {"Rh": 0.96}, "their_moment_within_spheres_in_the_crystal_μB": {"Rh": 0.99}}, "structure": {"cell": {"a": 4.96, "c": 13.51}, "sites": [["Li", "3a", 0, 0, 0], ["Rh", "3b", 0, 0, 0.5], ["F", "18f", 0.0154, 0.3741, 0.2472]], "relaxed_in": "r²SCAN", "starting_structure": "a measured one from the Crystallography Open Database", "slab": {"atoms": 80, "thickness_A": 22.5, "surface_cell": {"a": 4.94, "b": 8.62, "gamma": 89.8}}}, "ground_state": {"method": "r²SCAN", "program": "dft", "energy_above_hull_meV_per_atom": 0, "magnetic_order": "antiferromagnetic"}, "notes_on_the_results": {"notes": ["Relaxing forms new Li–F bonds of 2.03 Å in place of severed ones.", "It moves Li atoms by up to 2.1 Å, so the values are of a face that has rearranged, and may no longer end as it was cut.", "The remaining notes are on the crystal's structure and ground state.", "In its magnetic order, a distortion strains the crystal by up to 0.8% and shifts atoms by up to 0.02 Å, which is averaged out in the structure that is given.", "Without a U, the gap in r²SCAN of a compound with moments on an open d shell can be several times too narrow.", "The ground state leaves out spin–orbit coupling, which is strong on Rh, and can change or remove the moments, and with them the order and any gap."]}, "run_times": {"this_property": ["The learned potential PET-OMat, first guess at the structure, which DFT may not use (16 atoms): 8 s on 4 vCPUs (AMD EPYC).", "The learned potential PET-OMat, screening and relaxations of candidate slabs, 4 runs: from 2.0 min (at most 96 atoms, 1 face) to 8.1 min (at most 96 atoms, 12 faces) on 16 vCPUs (AMD EPYC), summing to 20 min.", "r²SCAN relaxation in a fixed cell, 7 runs (spin-polarised, cell with vacuum): from 69 s (32 atoms, 15 k-points, 6 steps) to 4.5 min (48 atoms, 40 k-points, 5 steps) on 16 vCPUs (AMD EPYC), summing to 18 min.", "r²SCAN single point, 12 runs (spin-polarised): from 12 s (16 atoms, 180 k-points) to 7.1 min (48 atoms, 88 k-points, cell with vacuum) on 16 vCPUs (AMD EPYC), summing to 24 min.", "r²SCAN single point with band energies, 4 runs (spin-polarised): from 11 s (16 atoms, 96 k-points, bands at 1 k-point) to 8.1 min (48 atoms, 88 k-points, bands at 29 k-points, cell with vacuum) on 16 vCPUs (AMD EPYC), summing to 18 min.", "r²SCAN single point with band energies (16 atoms, 48 k-points, bands at 1 k-point, spin-polarised): 16 s on 4 vCPUs (AMD EPYC).", "HSE06 single point with band energies (16 atoms, 48 k-points, bands at 4 k-points, spin-polarised): 64 s on 16 vCPUs (AMD EPYC).", "HSE06 single point, 3 runs (spin-polarised, cell with vacuum): from 4.2 min (32 atoms, 15 k-points) to 5.5 min (48 atoms, 8 k-points) on 16 vCPUs (AMD EPYC), summing to 14 min.", "Together these used 25 vCPU-hours.", "These runs were for 3 cuts of its faces together."]}}